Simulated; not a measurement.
{"formula": "Ta3Se4", "space_group": "P6_3/m", "property": "shifts of the vibrations at Γ with pressure", "method": {"name": "harmonic modes at Γ, from force constants by perturbation theory in r²SCAN, in cells with 2% less and more volume, with the shape and atoms relaxed", "program": "The DFT code, with our own scripts for the modes and their slopes", "known_error": "In our only test on a metal, Sb, the slope was nearly twice the measured one, while in 14 insulators without moments, half of 62 measured slopes, all under 10 cm⁻¹ per GPa, were met within 0.4."}, "notes": ["A Grüneisen parameter is −d ln ν/d ln V, and a slope is that times the frequency over the bulk modulus, both at zero pressure and 0 K.", "In our tests, two codes' Grüneisen parameters differed by up to 0.15 for lines above 170 cm⁻¹, and mostly by up to 0.4 for those from 90 to 150, and none under 90 was compared. For a line near 90 cm⁻¹ that pressure softens fast, they were −5.9 and −4.4.", "In our tests on 20 non-magnetic metals in r²SCAN, 1.5 times the k-points along each axis changed the highest line's Grüneisen parameter by 3% or less in 18, and by 10 and 14% in the other two.", "The k-points can move a metal's low modes far: in our tests a denser mesh raised one by half in one metal, and made a large imaginary one real in another.", "The values leave out spin–orbit coupling."], "caution": "Some of these results are doubtful; see the notes after them.", "structure": {"cell": {"a": 10.112, "c": 3.435}, "sites": [["Ta", "6h", 0.4865, 0.1038, 0.25], ["Se", "2c", "1/3", "2/3", 0.25], ["Se", "6h", 0.3415, 0.2779, 0.25]], "relaxed_in": "r²SCAN", "starting_structure": "a calculated one, made by putting other elements into a structure from the Materials Project or the Crystallography Open Database and relaxing it with the learned potential PET-OMat"}, "values": {"highest_mode_slope_cm-1_per_GPa": 2.0, "highest_mode_gruneisen_parameter": 0.6, "least_gruneisen_parameter_of_modes_from_50_cm-1": 0.38, "modes": [{"frequency_cm-1": 57, "symmetry": "Bu", "allowed_in": "neither Raman nor infrared", "gruneisen_parameter": 0.9, "slope_cm-1_per_GPa": 0.7, "kinetic_energy_and_motion": "Ta 67%, Se 33%"}, {"frequency_cm-1": 77, "symmetry": "E2u", "allowed_in": "neither Raman nor infrared", "gruneisen_parameter": 2.2, "slope_cm-1_per_GPa": 2.1, "kinetic_energy_and_motion": "Ta 74%, Se 26%"}, {"frequency_cm-1": 82, "symmetry": "E1u", "allowed_in": "infrared", "gruneisen_parameter": 2.7, "slope_cm-1_per_GPa": 2.8, "kinetic_energy_and_motion": "Ta 75%, Se 25%"}, {"frequency_cm-1": 93, "symmetry": "E2g", "allowed_in": "Raman", "gruneisen_parameter": 1.9, "slope_cm-1_per_GPa": 2.2, "kinetic_energy_and_motion": "Se 53%, Ta 47%"}, {"frequency_cm-1": 103, "symmetry": "E1g", "allowed_in": "Raman", "gruneisen_parameter": 1.0, "slope_cm-1_per_GPa": 1.3, "kinetic_energy_and_motion": "Ta 52%, Se 48%"}, {"frequency_cm-1": 115, "symmetry": "E2g", "allowed_in": "Raman", "gruneisen_parameter": 1.6, "slope_cm-1_per_GPa": 2.3, "kinetic_energy_and_motion": "Ta 62%, Se 38%"}, {"frequency_cm-1": 116, "symmetry": "Ag", "allowed_in": "Raman", "gruneisen_parameter": 1.6, "slope_cm-1_per_GPa": 2.3, "kinetic_energy_and_motion": "Se 59%, Ta 41%"}, {"frequency_cm-1": 118, "symmetry": "Bg", "allowed_in": "neither Raman nor infrared", "gruneisen_parameter": 0.6, "slope_cm-1_per_GPa": 0.9, "kinetic_energy_and_motion": "Ta 64%, Se 36%"}, {"frequency_cm-1": 119, "symmetry": "Bu", "allowed_in": "neither Raman nor infrared", "gruneisen_parameter": 2.5, "slope_cm-1_per_GPa": 3.7, "kinetic_energy_and_motion": "Ta 90%"}, {"frequency_cm-1": 157, "symmetry": "Ag", "allowed_in": "Raman", "gruneisen_parameter": 0.5, "slope_cm-1_per_GPa": 1.1, "kinetic_energy_and_motion": "Ta 60%, Se 40%"}, {"frequency_cm-1": 171, "symmetry": "E1u", "allowed_in": "infrared", "gruneisen_parameter": 0.84, "slope_cm-1_per_GPa": 1.8, "kinetic_energy_and_motion": "Se 77%, Ta 23%; stretches Ta–Se"}, {"frequency_cm-1": 173, "symmetry": "Bg", "allowed_in": "neither Raman nor infrared", "gruneisen_parameter": 1.84, "slope_cm-1_per_GPa": 4.0, "kinetic_energy_and_motion": "Se 97%; stretches Ta–Se"}, {"frequency_cm-1": 180, "symmetry": "Bu", "allowed_in": "neither Raman nor infrared", "gruneisen_parameter": 0.62, "slope_cm-1_per_GPa": 1.4, "kinetic_energy_and_motion": "Se 90%"}, {"frequency_cm-1": 182, "symmetry": "Au", "allowed_in": "infrared", "gruneisen_parameter": 2.12, "slope_cm-1_per_GPa": 4.9, "kinetic_energy_and_motion": "Se 68%, Ta 32%; stretches Ta–Se"}, {"frequency_cm-1": 188, "symmetry": "Bg", "allowed_in": "neither Raman nor infrared", "gruneisen_parameter": 1.9, "slope_cm-1_per_GPa": 4.5, "kinetic_energy_and_motion": "Se 67%, Ta 33%; stretches Ta–Se"}, {"frequency_cm-1": 189, "symmetry": "Au", "allowed_in": "infrared", "gruneisen_parameter": 1.31, "slope_cm-1_per_GPa": 3.1, "kinetic_energy_and_motion": "Se 96%"}, {"frequency_cm-1": 190, "symmetry": "E2u", "allowed_in": "neither Raman nor infrared", "gruneisen_parameter": 0.75, "slope_cm-1_per_GPa": 1.8, "kinetic_energy_and_motion": "Se 74%, Ta 26%"}, {"frequency_cm-1": 191, "symmetry": "E2g", "allowed_in": "Raman", "gruneisen_parameter": 1.23, "slope_cm-1_per_GPa": 3.0, "kinetic_energy_and_motion": "Se 64%, Ta 36%; stretches Ta–Se"}, {"frequency_cm-1": 192, "symmetry": "E1g", "allowed_in": "Raman", "gruneisen_parameter": 1.0, "slope_cm-1_per_GPa": 2.4, "kinetic_energy_and_motion": "Se 52%, Ta 48%"}, {"frequency_cm-1": 194, "symmetry": "Ag", "allowed_in": "Raman", "gruneisen_parameter": 0.38, "slope_cm-1_per_GPa": 0.9, "kinetic_energy_and_motion": "Ta 69%, Se 31%"}, {"frequency_cm-1": 209, "symmetry": "E1u", "allowed_in": "infrared", "gruneisen_parameter": 1.38, "slope_cm-1_per_GPa": 3.6, "kinetic_energy_and_motion": "Se 92%; stretches Ta–Se"}, {"frequency_cm-1": 215, "symmetry": "E2g", "allowed_in": "Raman", "gruneisen_parameter": 0.96, "slope_cm-1_per_GPa": 2.6, "kinetic_energy_and_motion": "Se 64%, Ta 36%; stretches Ta–Se"}, {"frequency_cm-1": 236, "symmetry": "E2g", "allowed_in": "Raman", "gruneisen_parameter": 0.75, "slope_cm-1_per_GPa": 2.2, "kinetic_energy_and_motion": "Se 81%, Ta 19%; stretches Ta–Se"}, {"frequency_cm-1": 237, "symmetry": "Ag", "allowed_in": "Raman", "gruneisen_parameter": 0.46, "slope_cm-1_per_GPa": 1.4, "kinetic_energy_and_motion": "Se 71%, Ta 29%; stretches Ta–Se"}, {"frequency_cm-1": 258, "symmetry": "E1u", "allowed_in": "infrared", "gruneisen_parameter": 0.39, "slope_cm-1_per_GPa": 1.3, "kinetic_energy_and_motion": "Se 69%, Ta 31%; stretches Ta–Se"}, {"frequency_cm-1": 262, "symmetry": "Bu", "allowed_in": "neither Raman nor infrared", "gruneisen_parameter": 0.6, "slope_cm-1_per_GPa": 2.0, "kinetic_energy_and_motion": "Se 68%, Ta 32%; stretches Ta–Se"}], "bulk_modulus_GPa": 79, "percent_change_of_axes_for_1_percent_of_volume": {"a": 0.46, "c": 0.09}}, "ground_state": {"method": "r²SCAN", "program": "dft", "energy_above_hull_meV_per_atom": 0, "magnetic_order": "none"}, "notes_on_the_results": {"notes": ["If it's really a metal, free electrons largely hide the infrared lines.", "A separate calculation of its harmonic spectrum, by frozen waves, found no imaginary mode at its own wavevectors."]}, "run_times": {"this_property": ["r²SCAN relaxation in a fixed cell, 7 runs (14 atoms, 350 k-points): from 10 s (3 steps) to 40 s (5 steps) on 16 vCPUs, summing to 2.9 min.", "r²SCAN DFPT Γ-point phonons with their ground state, 3 runs (14 atoms, 350 k-points): 36 to 64 min each on 16 vCPUs, summing to 2.6 h.", "Together these used 42 vCPU-hours."]}}